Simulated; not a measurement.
{"formula": "LiZn2InS4", "space_group": "I-42m", "property": "relaxed structure and formation energy", "method": {"name": "r²SCAN", "program": "dft", "known_error": "On compounds other than oxides and halides in our tests, it missed measured formation enthalpies by 0.06 eV per atom and volumes by 1.6% on average. Its competing phases and elements may have used any of our builds. Put on one zero, their energies agreed within 0.13 meV per atom in nine of ten, but about one magnetic run in fifty ended in another state."}, "notes": ["A learned potential took the relaxation's first steps, and DFT finished it. No distortion of lower symmetry was looked for, except any that an order of spins or orbitals brings, so the crystal may be unstable against one.", "The hull is built from a list of measured and predicted phases of these elements, in the same method. Most of those were relaxed by a learned potential and then loosely by DFT, which in a few left the potential's cell as it was.", "The formation energy is relative to bcc Li, hcp Zn, tetragonal In and orthorhombic S₈.", "Our list of phases has no other structure of this formula, so none was compared.", "The gap in r²SCAN is typically 20 to 30% too narrow, by our tests."], "structure": {"cell": {"a": 5.501, "c": 11.097}, "sites": [["Li", "2a", 0, 0, 0], ["Zn", "4d", 0, 0.5, 0.25], ["In", "2b", 0, 0, 0.5], ["S", "8i", 0.244, 0.244, 0.1316]], "relaxed_in": "r²SCAN", "before_relaxation": {"source": "a calculated one, made by putting other elements into a structure from the Materials Project or the Crystallography Open Database and relaxing it with the learned potential PET-OMat", "space_group": "I-42m", "cell": {"a": 5.565, "c": 11.152}, "sites": [["Li", "2a", 0, 0, 0], ["Zn", "4d", 0, 0.5, 0.25], ["In", "2b", 0, 0, 0.5], ["S", "8i", 0.2436, 0.2436, 0.1311]]}}, "values": {"formation_energy_eV_per_atom": -1.049, "energy_above_hull_meV_per_atom": 9, "cohesive_energy_eV_per_atom": 3.39, "band_gap_eV": 2.62, "gap_is_direct": true, "least_direct_gap_eV": 2.62, "density_g_per_cm3": 3.77, "volume_Å3_per_atom": 20.98, "magnetic_order": "none", "dimensions_of_bonding": 3, "is_polar": false, "nearest_neighbours_Å": {"Zn–S": 2.35, "Li–S": 2.39, "In–S": 2.47}, "neighbours": {"Li": "4 S at 2.39 Å [LiS₄ tetrahedron, angles 105 to 112°]", "Zn": "4 S at 2.35 Å [ZnS₄ tetrahedron]", "In": "4 S at 2.47 Å [InS₄ tetrahedron]", "S": "2 Zn at 2.35 Å, 1 Li at 2.39 Å and 1 In at 2.47 Å"}, "shortest_distances_of_other_pairs_Å": {"Li–In": 3.89, "Zn–Zn": 3.89, "Li–Zn": 3.91, "Zn–In": 3.91}, "lowest_mixture_of_other_formulas": [{"formula": "ZnS", "space_group": "F-43m", "share_of_atoms": 0.5, "formation_energy_eV_per_atom": -0.982, "structure_is_from": "the Materials Project"}, {"formula": "LiInS2", "space_group": "Pna2_1", "share_of_atoms": 0.5, "formation_energy_eV_per_atom": -1.134, "structure_is_from": "the Materials Project"}], "energy_above_that_mixture_meV_per_atom": 9}, "notes_on_the_results": {"notes": ["Through its 4 S, Li shares corners with 8 Zn and 4 In. Through its 4 S, Zn shares corners with 4 Li, 4 Zn (Zn–S–Zn 112°) and 4 In. Through its 4 S, In shares corners with 4 Li and 8 Zn.", "No moments survive from a start with parallel spins.", "The band gap is direct, at Γ."]}, "run_times": {"relaxation_and_ground_state": ["r²SCAN single point, 2 runs (8 atoms): 4 s (245 k-points) and 13 s (75 k-points, spin-polarised) on 4 vCPUs.", "r²SCAN relaxation (8 atoms, 75 k-points, 4 steps): 5 s on 4 vCPUs (AMD EPYC).", "r²SCAN single point with band energies, 2 runs (8 atoms, 75 k-points): 3 s (bands at 3 k-points) and 16 s (bands at 61 k-points) on 4 vCPUs.", "Together these used 2.7 vCPU-minutes."]}}